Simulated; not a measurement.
{"material": "amorphous SiO₂/largely crystalline HfO₂ with an oxide layer of 75% P and 25% Pa", "family": "dipole layers between amorphous silica and largely crystalline hafnia", "design": {"dopant": "P", "codopant": "Pa", "share": 25}, "added_cations_1e14_per_cm2": {"P": 5.44, "Pa": 1.81}, "method": "Learned potentials made this structure. NEP89 quenched the two films, and PET-MAD relaxed them, and then, with every mass set to 25 u, melted the middle of the stack at 5000 K, held it at 3200 K for 4.5 ps, cooled it to 1400 K in 9 ps and then to 100 K, and relaxed it. r²SCAN at 500 eV (PAW, Γ point, dipole correction) then relaxed it for up to 12 steps, towards 0.12 eV/Å. Atoms tagged 0 stayed where the potentials put them, and those tagged 2 moved as one body. The undoped stacks' and crystalline oxides' values were calculated beforehand in the DFT code, with the same PAW files. A threshold shift is the vacuum step of a blank, which is the same stack with a layer of HfO₂, less this stack's. In trials with P alone, no chain of bonds joined the silica to the hafnia in 3 of 16 cells. The shift of such a cell is that of two separate faces with the oxide between them, and not of a bonded gate stack.", "check_against_measurements": "This method missed its check: for six elements, differences between mean shifts were 0.32 V off, where 0.25 was allowed and predicting no change gives 0.44. That supports a large change's direction, and not its size. The other quantities are unchecked. No measured shift was compared for P. No measured shift was compared for Pa.", "limits": "There is no silicon channel, gate metal or fixed charge, and the layer was put at the interface by hand. The potentials have no explicit long-range electrostatics. PET-MAD's energies favour large dipoles more than r²SCAN's do, so it probably exaggerates differences between layers. The slab's free faces can set its gap. The melt's height is fixed by an assumed volume for each oxide, which the added thickness mostly repeats.", "note": "This is one small glass. Its step scatters from glass to glass by 0.6 to 1.2 V, depending on the layer, so only the mean of many is a prediction. A state's shares are as the DFT code divides it among the atoms, and another division would give other shares.", "zero_of_the_shifts": "The blank only adds HfO₂ to HfO₂, which should shift nothing, yet its vacuum step lies 0.26 ± 0.05 V from that of the stack with no layer, for an unknown cause. So the zero of these shifts is unsure by about that much, and those from the blank were mostly more negative than the measured ones.", "threshold_shift_of_all_cells_V": {"mean": -0.594, "standard_error": 0.094, "cells": 126, "mean_from_the_stack_with_no_layer": -0.326}, "r2SCAN": {"vacuum_step_hafnia_less_silica_eV": -0.668, "slab_gap_eV": 2.575, "highest_filled_state_shares": {"O": 0.96, "Si": 0.0, "Hf": 0.04, "Pa": 0.0, "P": 0.0}, "lowest_empty_state_shares": {"O": 0.09, "Si": 0.0, "Hf": 0.0, "Pa": 0.91, "P": 0.0}, "threshold_shift_V": -0.891, "largest_force_left_eV_per_angstrom": 0.084, "dopants": {"P": {"effective_coordination_number": 3.94, "oxygen_bond_angstrom": 1.534, "share_of_its_oxygens_on_Si": 0.25, "share_of_its_oxygens_on_Hf": 0.54}, "Pa": {"effective_coordination_number": 4.82, "oxygen_bond_angstrom": 2.16, "share_of_its_oxygens_on_Si": 0.18, "share_of_its_oxygens_on_Hf": 0.45}}, "Si_O_Si_bridges": 43, "oxygens_on_one_Si": 9, "O_O_bonds": 0}, "structure_from_the_learned_potentials": {"cell_angstrom": [10.5, 10.5, 30.0], "elements": "O O Si O O O O Si Si O O Si O O O Si O O Si Si Si O O Si O O O Si O O Si Si O O O O O Si Si O O O Si Si O O Si O O Si O O O O O O O O O Si O Si Si O O O O Si Si O O Si O Hf O Hf O Hf Hf O O Hf Hf O O O O Hf O O O O O O O Hf O Hf O Hf O Hf O O Hf O O Hf O O O Hf O Hf O O O O O Hf O O O Hf O O O O Hf Hf O Hf Hf Hf O O O Hf O O O O O Hf O O O Pa O Pa O O O P O O P O O P O O O O P P O O O O P O", "tags": "0111010001010011100100100000110011000100101011101110101000011010111101111122111211212222112221121111121221112222222211111211121212211212222112221111111111111111111111111111", "positions_angstrom": [[2.293, 9.936, 7.111], [7.883, 0.773, 9.871], [4.383, 8.415, 13.537], [3.071, 5.807, 10.472], [10.026, 10.475, 7.316], [0.0, 4.552, 11.936], [7.614, 9.796, 6.007], [3.198, 8.731, 6.517], [0.568, 2.601, 8.584], [4.653, 1.734, 12.459], [9.346, 1.275, 5.219], [4.308, 0.406, 11.616], [1.461, 1.271, 8.592], [9.196, 4.045, 5.351], [5.653, 4.192, 12.075], [7.371, 6.522, 9.205], [5.844, 8.383, 14.206], [6.15, 9.936, 8.163], [1.002, 10.329, 8.01], [7.181, 4.489, 11.686], [3.392, 6.002, 7.393], [3.493, 7.612, 7.669], [7.727, 5.332, 12.959], [0.441, 7.893, 5.716], [5.853, 1.203, 6.201], [0.282, 7.858, 7.358], [1.754, 5.787, 7.459], [6.083, 5.442, 6.658], [2.742, 8.406, 10.814], [5.435, 0.149, 10.529], [0.398, 6.431, 8.168], [9.341, 2.633, 6.14], [7.244, 5.429, 10.359], [3.545, 3.356, 10.816], [2.081, 8.043, 5.444], [0.166, 2.857, 7.042], [4.703, 9.292, 6.035], [2.972, 4.374, 9.697], [6.062, 10.117, 6.546], [10.09, 9.16, 5.135], [4.359, 4.738, 15.785], [6.029, 2.026, 8.662], [2.839, 6.978, 11.535], [9.2, 10.286, 5.911], [0.934, 9.534, 9.434], [1.55, 3.76, 9.218], [1.861, 9.75, 10.729], [9.614, 5.577, 7.573], [9.588, 1.098, 11.713], [4.351, 3.286, 12.216], [9.764, 2.566, 9.522], [6.267, 6.156, 8.101], [4.019, 7.116, 12.655], [4.55, 5.86, 6.192], [2.917, 0.474, 10.787], [10.116, 6.56, 5.204], [7.469, 5.895, 5.885], [5.995, 3.833, 6.662], [8.076, 2.392, 7.12], [6.387, 0.558, 9.322], [4.147, 9.773, 12.757], [9.087, 5.544, 5.996], [8.755, 1.915, 10.589], [3.85, 4.76, 8.362], [9.411, 6.975, 11.89], [1.436, 6.664, 12.237], [8.282, 7.726, 9.138], [0.163, 6.073, 11.392], [6.465, 2.39, 7.144], [7.896, 3.087, 11.31], [0.384, 6.335, 9.777], [8.775, 6.542, 13.314], [8.683, 7.178, 20.64], [8.149, 5.288, 20.609], [4.677, 0.359, 22.855], [8.169, 1.621, 24.434], [0.205, 2.108, 15.931], [1.142, 3.955, 20.263], [5.329, 5.41, 17.524], [6.415, 2.772, 24.863], [4.076, 5.676, 19.012], [4.822, 10.378, 20.586], [9.915, 4.207, 23.332], [8.074, 1.592, 20.134], [4.676, 5.609, 22.85], [9.922, 0.331, 24.808], [1.166, 0.364, 22.851], [4.671, 6.869, 24.432], [3.555, 3.801, 13.569], [1.36, 8.599, 19.729], [9.924, 8.022, 24.861], [8.172, 8.337, 23.048], [4.674, 8.336, 23.043], [6.448, 9.491, 21.284], [1.89, 0.461, 18.554], [4.67, 1.621, 24.434], [1.318, 6.065, 19.596], [4.543, 3.795, 20.14], [10.067, 7.837, 17.43], [2.837, 7.389, 19.166], [3.357, 8.376, 14.864], [1.166, 1.622, 24.433], [8.814, 2.67, 14.148], [1.166, 3.088, 23.042], [1.168, 6.872, 24.428], [0.825, 2.02, 20.389], [2.607, 7.875, 17.209], [8.82, 1.067, 15.393], [6.426, 0.331, 24.806], [4.669, 3.083, 23.04], [2.918, 5.579, 24.794], [9.922, 9.459, 23.335], [8.165, 5.615, 22.851], [2.917, 4.202, 23.329], [8.166, 3.088, 23.044], [1.16, 5.612, 22.848], [9.07, 4.411, 16.474], [5.558, 3.593, 18.28], [6.317, 4.412, 20.999], [8.175, 10.28, 20.645], [2.987, 9.975, 21.208], [2.919, 8.019, 24.86], [2.91, 4.138, 21.214], [6.85, 1.979, 18.621], [9.828, 4.378, 21.137], [6.42, 5.579, 24.807], [10.005, 9.739, 21.23], [6.419, 8.021, 24.865], [6.044, 8.593, 17.972], [6.425, 9.454, 23.337], [8.177, 0.364, 22.853], [1.219, 0.11, 20.559], [10.22, 7.429, 19.448], [6.418, 4.206, 23.334], [0.108, 3.65, 18.336], [9.917, 2.773, 24.861], [2.919, 0.33, 24.802], [8.171, 6.869, 24.436], [2.918, 2.771, 24.859], [6.579, 6.685, 18.395], [4.997, 1.81, 20.072], [1.171, 8.339, 23.038], [9.916, 5.58, 24.804], [2.922, 9.455, 23.334], [0.995, 1.945, 13.064], [9.306, 5.691, 18.736], [7.483, 10.218, 14.598], [1.684, 2.115, 17.403], [4.48, 9.604, 16.829], [10.455, 3.852, 14.093], [9.871, 5.875, 14.293], [6.413, 10.373, 18.951], [2.711, 3.32, 18.794], [9.198, 9.09, 17.404], [10.051, 0.102, 13.97], [7.764, 8.824, 16.94], [9.266, 4.348, 17.937], [8.09, 3.759, 18.782], [7.172, 9.266, 12.228], [7.224, 9.03, 13.669], [3.348, 2.43, 15.767], [9.83, 10.241, 16.675], [4.915, 7.298, 16.581], [4.481, 8.586, 19.433], [0.172, 0.7, 12.747], [3.778, 8.346, 16.343], [1.888, 4.365, 15.293], [9.105, 9.394, 18.95], [7.63, 1.615, 16.905], [0.95, 10.023, 12.067], [3.32, 3.82, 15.126], [8.183, 7.839, 14.099]]}, "structure_after_r2SCAN": {"cell_angstrom": [10.5, 10.5, 30.0], "elements": "O O Si O O O O Si Si O O Si O O O Si O O Si Si Si O O Si O O O Si O O Si Si O O O O O Si Si O O O Si Si O O Si O O Si O O O O O O O O O Si O Si Si O O O O Si Si O O Si O Hf O Hf O Hf Hf O O Hf Hf O O O O Hf O O O O O O O Hf O Hf O Hf O Hf O O Hf O O Hf O O O Hf O Hf O O O O O Hf O O O Hf O O O O Hf Hf O Hf Hf Hf O O O Hf O O O O O Hf O O O Pa O Pa O O O P O O P O O P O O O O P P O O O O P O", "tags": "0111010001010011100100100000110011000100101011101110101000011010111101111122111211212222112221121111121221112222222211111211121212211212222112221111111111111111111111111111", "positions_angstrom": [[2.293, 9.936, 7.111], [7.92, 0.734, 9.792], [4.361, 8.294, 13.461], [3.052, 5.695, 10.488], [10.026, 10.475, 7.316], [0.006, 4.48, 11.942], [7.614, 9.796, 6.007], [3.198, 8.731, 6.517], [0.568, 2.601, 8.584], [4.622, 1.635, 12.452], [9.346, 1.275, 5.219], [4.327, 0.313, 11.588], [1.461, 1.271, 8.592], [9.196, 4.045, 5.351], [5.63, 4.08, 12.09], [7.354, 6.487, 9.236], [5.788, 8.256, 14.207], [6.15, 9.936, 8.163], [1.002, 10.329, 8.01], [7.145, 4.39, 11.66], [3.392, 6.002, 7.393], [3.493, 7.612, 7.669], [7.717, 5.208, 12.936], [0.441, 7.893, 5.716], [5.853, 1.203, 6.201], [0.282, 7.858, 7.358], [1.754, 5.787, 7.459], [6.083, 5.442, 6.658], [2.737, 8.3, 10.727], [5.512, 0.129, 10.552], [0.398, 6.431, 8.168], [9.341, 2.633, 6.14], [7.191, 5.352, 10.35], [3.592, 3.241, 10.718], [2.081, 8.043, 5.444], [0.166, 2.857, 7.042], [4.703, 9.292, 6.035], [2.982, 4.306, 9.669], [6.062, 10.117, 6.546], [10.09, 9.16, 5.135], [4.278, 4.478, 15.632], [6.029, 2.026, 8.662], [2.825, 6.897, 11.496], [9.2, 10.286, 5.911], [0.927, 9.505, 9.406], [1.545, 3.75, 9.2], [1.895, 9.668, 10.674], [9.614, 5.577, 7.573], [9.612, 0.966, 11.615], [4.319, 3.174, 12.158], [9.769, 2.572, 9.522], [6.267, 6.156, 8.101], [4.056, 7.008, 12.549], [4.55, 5.86, 6.192], [2.974, 0.367, 10.698], [10.116, 6.56, 5.204], [7.469, 5.895, 5.885], [5.995, 3.833, 6.662], [8.076, 2.392, 7.12], [6.401, 0.554, 9.309], [4.132, 9.67, 12.711], [9.087, 5.544, 5.996], [8.772, 1.859, 10.553], [3.85, 4.76, 8.362], [9.394, 6.876, 11.869], [1.424, 6.632, 12.218], [8.3, 7.664, 9.175], [0.165, 5.999, 11.383], [6.465, 2.39, 7.144], [7.879, 2.999, 11.279], [0.395, 6.297, 9.774], [8.76, 6.424, 13.282], [8.642, 6.823, 20.44], [8.064, 4.947, 20.402], [4.576, -0.039, 22.611], [8.068, 1.223, 24.19], [0.099, 1.926, 15.796], [1.042, 3.67, 20.042], [5.251, 5.14, 17.344], [6.314, 2.374, 24.619], [3.985, 5.389, 18.822], [4.71, 10.054, 20.358], [9.814, 3.809, 23.088], [8.007, 1.26, 19.902], [4.575, 5.211, 22.606], [9.821, -0.067, 24.564], [1.065, -0.034, 22.606], [4.57, 6.471, 24.187], [3.416, 3.657, 13.444], [1.224, 8.285, 19.475], [9.824, 7.624, 24.617], [8.071, 7.939, 22.804], [4.573, 7.938, 22.798], [6.33, 9.14, 21.04], [1.954, 0.077, 18.359], [4.569, 1.223, 24.19], [1.203, 5.74, 19.364], [4.449, 3.484, 19.92], [9.917, 7.578, 17.134], [2.733, 7.087, 18.972], [3.247, 8.183, 14.708], [1.066, 1.224, 24.189], [8.753, 2.497, 13.994], [1.065, 2.69, 22.797], [1.067, 6.474, 24.184], [0.764, 1.673, 19.956], [2.463, 7.622, 17.032], [8.747, 0.894, 15.235], [6.325, -0.067, 24.562], [4.568, 2.685, 22.795], [2.817, 5.181, 24.549], [9.821, 9.061, 23.09], [8.064, 5.217, 22.607], [2.816, 3.804, 23.085], [8.065, 2.69, 22.799], [1.06, 5.214, 22.604], [8.977, 4.104, 16.244], [5.486, 3.323, 18.088], [6.241, 4.044, 20.774], [8.061, 9.955, 20.434], [2.883, 9.581, 20.981], [2.818, 7.621, 24.615], [2.8, 3.755, 20.985], [6.739, 1.684, 18.438], [9.723, 3.986, 20.9], [6.319, 5.181, 24.563], [9.904, 9.408, 20.981], [6.318, 7.623, 24.62], [5.94, 8.326, 17.751], [6.324, 9.056, 23.093], [8.076, -0.034, 22.608], [1.132, -0.241, 20.337], [10.091, 7.116, 19.165], [6.317, 3.808, 23.09], [0.032, 3.391, 18.099], [9.816, 2.375, 24.617], [2.818, -0.068, 24.557], [8.07, 6.471, 24.191], [2.817, 2.373, 24.615], [6.511, 6.427, 18.164], [4.887, 1.499, 19.856], [1.07, 7.941, 22.793], [9.815, 5.182, 24.559], [2.821, 9.057, 23.09], [0.943, 1.85, 13.025], [9.187, 5.401, 18.466], [7.431, 10.113, 14.319], [1.553, 1.748, 17.319], [4.37, 9.343, 16.663], [10.357, 3.71, 14.081], [9.837, 5.747, 14.27], [6.29, 10.092, 18.737], [2.622, 3.038, 18.541], [9.048, 8.827, 17.167], [10.033, -0.074, 13.864], [7.624, 8.62, 16.654], [9.175, 4.05, 17.712], [8.021, 3.439, 18.553], [7.003, 8.886, 12.09], [7.143, 8.83, 13.546], [3.136, 2.227, 15.62], [9.709, 10.044, 16.565], [4.755, 7.016, 16.421], [4.383, 8.263, 19.209], [0.172, 0.582, 12.68], [3.647, 8.094, 16.189], [1.785, 4.245, 15.17], [8.906, 9.017, 18.729], [7.483, 1.349, 16.705], [1.017, 9.946, 12.025], [3.184, 3.621, 14.999], [8.142, 7.714, 14.049]]}, "run_times": ["melt and quench of 2 cells with the learned potential PET-MAD, 64 runs (172 atoms): 2,131 to 17,304 s each on 4 vCPUs (AMD EPYC, Intel Xeon).", "r²SCAN relaxation, 128 runs (172 atoms): 285 to 2,963 s each on 16 vCPUs (AMD EPYC, Intel Xeon).", "HSE06 single point, 4 runs (172 atoms): 396 to 627 s each on 16 vCPUs (AMD EPYC)."]}